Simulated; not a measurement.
{"formula": "La2Au4GaAl3", "space_group": "P-4m2", "property": "Mössbauer parameters", "of": {"nucleus": "197Au"}, "method": {"name": "r²SCAN", "program": "dft", "known_error": "Those of linear gold(I) were 11 to 38% too small, and those of square-planar gold(III) up to 1.9 mm/s off, most of all where the measured one is near zero."}, "notes": ["Spin–orbit coupling is left out, which can move the gradients at and beside Au. In our tests it moved some heavy elements' by next to nothing, and Bi's in Bi₂Se₃ by over half.", "The line was fitted to shifts from −1.47 to +2.45 mm/s, so one outside that range may be further off."], "caution": "Some of these results are doubtful; see the notes after them.", "values": {"sites": {"Au1": {"isomer_shift_mm_per_s": null, "quadrupole_splitting_mm_per_s": -1.12, "Vzz_1e21_V_per_m2": -10.6, "asymmetry": 0, "Vzz_axis": "along c"}, "Au2": {"isomer_shift_mm_per_s": null, "quadrupole_splitting_mm_per_s": -1.18, "Vzz_1e21_V_per_m2": -11.1, "asymmetry": 0, "Vzz_axis": "along c"}, "Au3": {"isomer_shift_mm_per_s": null, "quadrupole_splitting_mm_per_s": 0.46, "Vzz_1e21_V_per_m2": 4.1, "asymmetry": 0.59, "Vzz_axis": "along c (towards a neighbouring Al)"}}}, "structure": {"cell": {"a": 4.463, "c": 10.442}, "sites": [["La", "2g", 0, 0.5, 0.2521], ["Au", "1a", 0, 0, 0], ["Au", "1b", 0.5, 0.5, 0], ["Au", "2g", 0, 0.5, 0.6306], ["Ga", "1c", 0.5, 0.5, 0.5], ["Al", "1d", 0, 0, 0.5], ["Al", "2g", 0, 0.5, 0.8727]], "relaxed_in": "r²SCAN", "starting_structure": "a calculated one from the Alexandria database"}, "ground_state": {"method": "r²SCAN", "program": "dft", "energy_above_hull_meV_per_atom": 8, "magnetic_order": "none"}, "notes_on_the_results": {"notes": ["The parameters are for atoms at rest. Velocities are for the γ ray of 77.3 keV. The splitting has the sign of eQVzz, for the ground level's tabulated quadrupole moment Q of +547 mb (Stone, IAEA, INDC(NDS)-0833, 2021). A site's number counts its element's sites in the structure's order.", "At Au1 the isomer shift comes out as +4.23 mm/s.", "At Au2 the isomer shift comes out as +4.25 mm/s.", "At Au3 the isomer shift comes out as +5.04 mm/s.", "At Au3, a coarser mesh of k-points changes the quadrupole splitting by 0.02 mm/s.", "By Löwdin's projections in the DFT code, Au1's d orbitals hold 9.59 electrons, and dxy + dx²−y² − (dxz + dyz)/2 − dz² is +0.02, with z along the axis of Vzz; Au2's d orbitals hold 9.59 electrons, and dxy + dx²−y² − (dxz + dyz)/2 − dz² is +0.02, with z along the axis of Vzz; Au3's d orbitals hold 9.52 electrons, and dxy + dx²−y² − (dxz + dyz)/2 − dz² is −0.01, with z along the axis of Vzz. These counts move charge from anions to cations, so they compare only between sites with like neighbours, and to about 0.03 electron. A positive imbalance makes Vzz more positive, but uneven p orbitals, which aren't counted, often outweigh it.", "The isomer shift is against a source in Pt, from the density at the nucleus by a straight line that is fitted to the measured shifts of 12 sites. It misses those by nearly a fifth of their range, so the shift isn't given as a value."]}, "run_times": {"this_property": ["r²SCAN single point with electric field gradients (10 atoms, 1,960 k-points): 8.5 min on 4 vCPUs (Intel Xeon).", "r²SCAN single point with electric field gradients on a coarser k-mesh as a check (10 atoms, 864 k-points): 58 s on 4 vCPUs (Intel Xeon).", "r²SCAN single point (10 atoms, 432 k-points): 46 s on 4 vCPUs (AMD EPYC).", "Together these used 41 vCPU-minutes."]}}